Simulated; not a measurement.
{"material": "Pnma Nb₂C(201) on Fm-3m Pd(100)", "family": "joints between two conductors", "design": {"substrate": "Pd", "film": "Nb2C", "fit": 1}, "method": "One abrupt interface between two stoichiometric slabs in vacuum, at 0 K, with the film strained to the substrate. Indices are on the axes of each space group's standard setting. Each crystal was relaxed beforehand in r²SCAN+rVV10 in VASP. The learned potential PET-MAD ranked its faces and endings, and with D3 chose the arrangement, and but for magnetic metals and some other magnets set the film's thinning and inner displacements and each slab's far face, which DFT holds as they are. r²SCAN+rVV10 in our DFT code (PAW, 480 eV, dipole correction) relaxed up to 6 Å on each side of the interface, and the same atoms of each slab alone, for up to three pairs of endings. The values are those of the pair with the highest work of separation less the cost of its two cuts, which is the potential's less what the bare slabs gain in DFT.", "check_against_measurements": {"summary": "The works were compared with published values for 30 pairs. The 6 pairs of solid elements, whose values rest on estimated surface energies, were 0.27 J/m² off (root mean square), but the 24 of a metal on a carbide, nitride or boride, mostly measured as liquid drops and then raised by 28% (the median by which the solid metals' calculated surface energies exceed their liquids' measured surface tensions), were 1.3 J/m² too high on average, and their differences hardly beat predicting none (1.15 against 1.26 J/m²). The work functions of 41 faces, nearly all of elements, were 0.31 eV off, and 0.11 eV too low on average. Works between other compounds, and the distance, are unchecked. About a fifth of the library was added after this comparison: most of its magnets, ordered alloys and semimetals, every crystal of over 24 atoms, and those with Pr, Nd or a noble gas.", "properties": {"work of separation": {"bar": "missed, with an error in a change of 1.18 J/m², against a bar of 0.45 and 1.44 for predicting no change", "least_change_taken_as_resolved": "1.45 J/m²"}, "contact potential": {"bar": "missed, with an error in a change of 0.41 eV, against a bar of 0.30 and 0.82 for predicting no change", "least_change_taken_as_resolved": "0.45 eV"}}}, "warnings": ["Nothing tests how far the two crystals would react in time, or whether this interface could be grown. Other faces, endings or oxygen contents can give very different values."], "caution": "Some of these results are doubtful; see the notes after them.", "substrate": {"formula": "Pd", "space_group": "Fm-3m", "lattice_lengths_A": [3.897, 3.897, 3.897], "face": "(100)", "cells_in_the_ending": 1, "outer_planes_before_relaxing": "Pd, Pd at 1.9 Å", "bare_work_function_eV": 5.19}, "film": {"formula": "Nb2C", "space_group": "Pnma", "lattice_lengths_A": [10.951, 3.088, 4.964], "face": "(201)", "cells_in_the_ending": 1, "outer_planes_before_relaxing": "Nb₂, C₂ at 0.4 Å, Nb₂ at 0.7 Å, Nb₂ at 1.9 Å", "on_the_relaxed_bare_face": "each element's outermost atom lies at a depth of 0.0 Å for Nb and 0.1 Å for C", "note": "The lattice lengths are the unstrained crystal's, and the bare levels the strained film's.", "bare_work_function_eV": 3.9}, "fit": "2 cells of Nb₂C(201) on 12 of Pd(100), with [010] along [01-3], in 91.1 Å² and 168 atoms; the film is strained by +4.2% and −4.2% in the plane and +0.3% along its normal", "values": {"work_of_separation_J_per_m2": 4.59, "shortest_distance_across_A": 2.08, "contact_potential_eV": -1.29}, "standard_errors": {"work_of_separation_J_per_m2": 0.07, "contact_potential_eV": 0.06, "shortest_distance_across_A": 0.01}, "definitions": {"work_of_separation_J_per_m2": "The energy to part the interface into two relaxed slabs, with the film still strained.", "shortest_distance_across_A": "The shortest distance between an atom of the substrate and one of the film.", "contact_potential_eV": "The film's work function less the substrate's, on the bare faces that join.", "standard_errors": "Rough allowances for tied endings, a field in a slab, charge in r²SCAN's bands or a semimetal's gap on the k-mesh. They aren't statistical, and leave out the method's own error."}, "search": ["the learned potential PET-MAD, with D3's dispersion, relaxed 30 placings of 3 pairs of endings, and has a work of separation of 4.73 J/m² for this one", "Nb₂C ends, before relaxing and in one cell of its face, in Nb₂, C₂ at 0.4 Å, Nb₂ at 0.7 Å, Nb₂ at 1.9 Å"], "other_endings": ["in the same DFT with Nb₂C ending in Nb₂, NbC₂ at 0.5 Å, Nb at 0.8 Å, Nb₂ at 1.8 Å, which ranks 0.14 J/m² behind: contact potential −1.18 eV and work of separation 4.45 J/m², with a bare work function of 4.01 eV for Nb₂C and C–Pd nearest across (its joined cell's furthest atom, of Pd, moved 1.00 Å)", "another pair of endings ties with the first, in this ranking or in the potential's alone, so its values could have come first"], "bonding": "shortest distance across 2.08 Å (C–Pd, the film's atom first); contacts within 1.17 times their covalent radii and 0.7 Å of both atoms' shortest: C–Pd 4.4 per nm² at 2.08–2.35 Å, Nb–Pd 28.5 per nm² at 2.44–3.26 Å", "structure": {"cell_A": [[2.756, 5.512, 0.0], [-13.779, 5.512, 0.0], [0.0, 0.0, 38.4]], "symbols": "Pd Pd Pd Pd Pd Pd Pd Pd Pd Pd Pd Pd Pd Pd Pd Pd Pd Pd Pd Pd Pd Pd Pd Pd Pd Pd Pd Pd Pd Pd Pd Pd Pd Pd Pd Pd Pd Pd Pd Pd Pd Pd Pd Pd Pd Pd Pd Pd Pd Pd Pd Pd Pd Pd Pd Pd Pd Pd Pd Pd Pd Pd Pd Pd Pd Pd Pd Pd Pd Pd Pd Pd Nb Nb C C Nb Nb Nb Nb C C Nb Nb Nb Nb C C Nb Nb Nb Nb C C Nb Nb Nb Nb C C Nb Nb Nb Nb C C Nb Nb Nb Nb C C Nb Nb Nb Nb C C Nb Nb Nb Nb C C Nb Nb Nb Nb C C Nb Nb Nb Nb C C Nb Nb Nb Nb C C Nb Nb Nb Nb C C Nb Nb Nb Nb C C Nb Nb Nb Nb C C Nb Nb Nb Nb C C Nb Nb", "substrate_atoms": 72, "positions_from_the_learned_potential_A": [[-9.64, 6.89, 6.77], [-11.02, 5.51, 8.69], [-9.64, 6.89, 10.62], [-11.04, 5.52, 12.58], [-9.64, 6.95, 14.33], [-10.68, 5.92, 16.41], [-9.64, 9.65, 6.77], [-11.02, 8.27, 8.69], [-9.64, 9.65, 10.62], [-11.04, 8.29, 12.56], [-9.67, 9.74, 14.6], [-11.48, 8.3, 17.38], [-6.89, 6.89, 6.77], [-8.27, 5.51, 8.69], [-6.89, 6.89, 10.62], [-8.26, 5.5, 12.54], [-6.92, 6.8, 14.54], [-8.02, 5.33, 16.79], [-9.64, 4.13, 6.77], [-8.27, 8.27, 8.69], [-9.64, 4.13, 10.62], [-8.25, 8.31, 12.56], [-9.62, 4.17, 14.59], [-8.46, 8.2, 16.32], [-4.13, 4.13, 6.77], [-5.51, 2.76, 8.69], [-4.13, 4.13, 10.62], [-5.55, 2.77, 12.54], [-4.2, 4.17, 14.43], [-5.78, 2.8, 16.6], [-4.13, 6.89, 6.77], [-5.51, 5.51, 8.69], [-4.13, 6.89, 10.62], [-5.53, 5.53, 12.56], [-4.21, 6.95, 14.49], [-5.23, 5.42, 16.64], [-6.89, 4.13, 6.77], [-5.51, 8.27, 8.69], [-6.89, 4.13, 10.62], [-5.54, 8.28, 12.58], [-6.92, 4.13, 14.56], [-5.81, 8.12, 16.62], [-1.38, 4.13, 6.77], [-2.75, 2.76, 8.69], [-1.38, 4.13, 10.62], [-2.72, 2.77, 12.54], [-1.23, 4.08, 14.47], [-2.81, 2.81, 16.23], [-1.38, 6.89, 6.77], [-2.75, 5.51, 8.69], [-1.38, 6.89, 10.62], [-2.75, 5.51, 12.56], [-1.34, 6.93, 14.37], [-2.6, 5.67, 16.17], [-12.4, 6.89, 6.77], [-13.78, 5.51, 8.69], [-12.4, 6.89, 10.62], [-11.0, 11.0, 12.58], [-12.42, 6.9, 14.65], [-10.19, 10.6, 17.38], [1.38, 4.13, 6.77], [0.0, 2.76, 8.69], [1.38, 4.13, 10.62], [0.03, 2.71, 12.58], [1.48, 4.02, 14.64], [-0.24, 2.07, 16.67], [-1.38, 1.38, 6.77], [0.0, 5.51, 8.69], [-1.38, 1.38, 10.62], [0.03, 5.47, 12.53], [-1.39, 1.23, 14.46], [0.2, 5.22, 16.57], [0.44, 1.79, 31.63], [-6.57, 4.94, 31.52], [-1.64, 1.05, 31.53], [-11.31, 6.64, 31.31], [-2.22, 3.0, 31.04], [-9.4, 5.73, 31.01], [-12.2, 5.32, 29.85], [-5.32, 2.47, 29.96], [-10.2, 4.43, 29.56], [-5.99, 4.44, 29.53], [-1.13, 0.75, 29.26], [-8.1, 3.68, 29.23], [-2.73, 3.01, 28.18], [-9.67, 5.91, 28.02], [-4.8, 2.26, 27.83], [-0.66, 2.25, 27.74], [-5.45, 4.26, 27.45], [-12.44, 6.89, 27.37], [-1.56, 1.0, 26.26], [-8.53, 3.66, 26.23], [-13.34, 5.62, 25.87], [-9.19, 5.64, 25.86], [-4.3, 2.0, 25.62], [-11.25, 4.87, 25.5], [-5.89, 4.24, 24.47], [-12.84, 7.11, 24.35], [-7.94, 3.47, 24.11], [-3.79, 3.5, 24.1], [-8.61, 5.45, 23.74], [-1.8, 2.61, 23.71], [-4.7, 2.23, 22.6], [-11.68, 4.85, 22.52], [-2.69, 1.34, 22.22], [-12.33, 6.84, 22.14], [-7.45, 3.24, 21.95], [-0.61, 0.58, 21.77], [-9.04, 5.42, 20.76], [-2.23, 2.81, 20.73], [-11.12, 4.65, 20.39], [-6.93, 4.74, 20.4], [-11.81, 6.61, 19.98], [-4.92, 3.84, 20.13], [-7.66, 3.42, 18.9], [-1.13, 0.53, 18.84], [-5.78, 2.49, 18.67], [-1.75, 2.49, 18.53], [-10.46, 4.21, 18.32], [-3.85, 1.72, 18.26], [1.82, 4.55, 31.63], [-5.2, 7.7, 31.52], [-0.26, 3.8, 31.53], [-9.93, 9.4, 31.31], [-0.84, 5.76, 31.04], [-8.02, 8.48, 31.01], [-10.83, 8.08, 29.85], [-3.94, 5.22, 29.96], [-8.82, 7.19, 29.56], [-4.61, 7.2, 29.53], [0.25, 3.5, 29.26], [-6.72, 6.43, 29.23], [-1.35, 5.77, 28.18], [-8.29, 8.67, 28.02], [-3.42, 5.01, 27.83], [0.72, 5.01, 27.74], [-4.07, 7.01, 27.45], [-11.06, 9.64, 27.37], [-0.18, 3.75, 26.26], [-7.15, 6.41, 26.23], [-11.97, 8.38, 25.87], [-7.81, 8.4, 25.86], [-2.92, 4.76, 25.62], [-9.87, 7.63, 25.5], [-4.51, 6.99, 24.47], [-11.46, 9.86, 24.35], [-6.56, 6.22, 24.11], [-2.41, 6.25, 24.1], [-7.23, 8.2, 23.74], [-0.42, 5.36, 23.71], [-3.32, 4.99, 22.61], [-10.31, 7.6, 22.53], [-1.32, 4.09, 22.22], [-10.96, 9.61, 22.15], [-6.07, 5.99, 21.94], [0.76, 3.33, 21.8], [-7.66, 8.18, 20.76], [-0.85, 5.58, 20.75], [-9.76, 7.41, 20.46], [-5.54, 7.48, 20.41], [-10.41, 9.38, 20.0], [-3.56, 6.57, 20.13], [-6.38, 6.23, 18.89], [0.24, 3.29, 18.94], [-4.46, 5.29, 18.65], [-0.38, 5.25, 18.61], [-9.29, 7.07, 18.39], [-2.47, 4.5, 18.3]], "relaxed_positions_A": [[-9.64, 6.89, 6.77], [-11.02, 5.51, 8.69], [-9.64, 6.89, 10.62], [-11.05, 5.52, 12.58], [-9.64, 6.94, 14.36], [-10.74, 5.92, 16.42], [-9.64, 9.65, 6.77], [-11.02, 8.27, 8.69], [-9.64, 9.65, 10.62], [-11.03, 8.29, 12.57], [-9.68, 9.72, 14.62], [-11.5, 8.28, 17.4], [-6.89, 6.89, 6.77], [-8.27, 5.51, 8.69], [-6.89, 6.89, 10.62], [-8.27, 5.5, 12.55], [-6.94, 6.82, 14.57], [-8.07, 5.31, 16.87], [-9.64, 4.13, 6.77], [-8.27, 8.27, 8.69], [-9.64, 4.13, 10.62], [-8.25, 8.31, 12.58], [-9.62, 4.19, 14.6], [-8.42, 8.22, 16.35], [-4.13, 4.13, 6.77], [-5.51, 2.76, 8.69], [-4.13, 4.13, 10.62], [-5.56, 2.77, 12.56], [-4.21, 4.15, 14.44], [-5.76, 2.75, 16.63], [-4.13, 6.89, 6.77], [-5.51, 5.51, 8.69], [-4.13, 6.89, 10.62], [-5.54, 5.54, 12.57], [-4.25, 6.95, 14.53], [-5.26, 5.36, 16.7], [-6.89, 4.13, 6.77], [-5.51, 8.27, 8.69], [-6.89, 4.13, 10.62], [-5.54, 8.29, 12.59], [-6.92, 4.14, 14.61], [-5.81, 8.09, 16.67], [-1.38, 4.13, 6.77], [-2.75, 2.76, 8.69], [-1.38, 4.13, 10.62], [-2.72, 2.77, 12.54], [-1.21, 4.07, 14.46], [-2.78, 2.8, 16.24], [-1.38, 6.89, 6.77], [-2.75, 5.51, 8.69], [-1.38, 6.89, 10.62], [-2.76, 5.52, 12.58], [-1.32, 6.93, 14.39], [-2.63, 5.62, 16.13], [-12.4, 6.89, 6.77], [-13.78, 5.51, 8.69], [-12.4, 6.89, 10.62], [-11.0, 11.0, 12.59], [-12.45, 6.91, 14.66], [-10.18, 10.54, 17.45], [1.38, 4.13, 6.77], [0.0, 2.76, 8.69], [1.38, 4.13, 10.62], [0.05, 2.71, 12.58], [1.48, 4.04, 14.67], [-0.27, 1.97, 16.76], [-1.38, 1.38, 6.77], [0.0, 5.51, 8.69], [-1.38, 1.38, 10.62], [0.03, 5.47, 12.52], [-1.39, 1.24, 14.46], [0.15, 5.21, 16.63], [0.42, 1.81, 31.69], [-6.59, 4.96, 31.59], [-1.66, 1.06, 31.59], [-11.32, 6.66, 31.37], [-2.24, 3.02, 31.1], [-9.42, 5.74, 31.07], [-12.22, 5.34, 29.92], [-5.34, 2.48, 30.02], [-10.22, 4.45, 29.62], [-6.01, 4.46, 29.6], [-1.15, 0.76, 29.32], [-8.12, 3.69, 29.29], [-2.74, 3.03, 28.25], [-9.69, 5.93, 28.08], [-4.82, 2.27, 27.9], [-0.68, 2.27, 27.81], [-5.47, 4.27, 27.52], [-12.45, 6.9, 27.44], [-1.58, 1.01, 26.33], [-8.54, 3.67, 26.3], [-13.36, 5.64, 25.94], [-9.21, 5.66, 25.93], [-4.31, 2.02, 25.68], [-11.26, 4.89, 25.56], [-5.91, 4.25, 24.54], [-12.85, 7.12, 24.41], [-7.96, 3.48, 24.17], [-3.81, 3.51, 24.16], [-8.62, 5.46, 23.8], [-1.81, 2.62, 23.77], [-4.71, 2.24, 22.66], [-11.67, 4.88, 22.59], [-2.71, 1.36, 22.27], [-12.34, 6.87, 22.2], [-7.42, 3.24, 21.99], [-0.62, 0.59, 21.81], [-9.03, 5.41, 20.84], [-2.24, 2.83, 20.76], [-11.11, 4.63, 20.46], [-6.9, 4.73, 20.45], [-11.78, 6.6, 20.06], [-4.9, 3.84, 20.15], [-7.63, 3.41, 18.92], [-1.1, 0.52, 18.92], [-5.76, 2.49, 18.7], [-1.7, 2.51, 18.54], [-10.52, 4.28, 18.35], [-3.81, 1.75, 18.29], [1.8, 4.56, 31.69], [-5.21, 7.71, 31.59], [-0.28, 3.82, 31.59], [-9.95, 9.41, 31.37], [-0.86, 5.78, 31.1], [-8.04, 8.5, 31.07], [-10.84, 8.09, 29.92], [-3.96, 5.24, 30.02], [-8.84, 7.2, 29.62], [-4.63, 7.21, 29.6], [0.23, 3.52, 29.32], [-6.74, 6.45, 29.29], [-1.37, 5.79, 28.25], [-8.31, 8.68, 28.08], [-3.44, 5.03, 27.9], [0.7, 5.02, 27.81], [-4.09, 7.03, 27.52], [-11.08, 9.66, 27.44], [-0.2, 3.77, 26.33], [-7.17, 6.43, 26.3], [-11.98, 8.39, 25.94], [-7.83, 8.41, 25.93], [-2.94, 4.78, 25.68], [-9.89, 7.64, 25.56], [-4.53, 7.01, 24.54], [-11.48, 9.88, 24.41], [-6.58, 6.24, 24.17], [-2.43, 6.27, 24.16], [-7.24, 8.22, 23.8], [-0.43, 5.38, 23.77], [-3.33, 4.99, 22.66], [-10.3, 7.64, 22.6], [-1.34, 4.11, 22.27], [-10.96, 9.63, 22.21], [-6.05, 6.0, 21.99], [0.76, 3.35, 21.84], [-7.66, 8.18, 20.84], [-0.86, 5.6, 20.78], [-9.73, 7.39, 20.51], [-5.52, 7.48, 20.46], [-10.4, 9.36, 20.08], [-3.54, 6.58, 20.17], [-6.35, 6.22, 18.94], [0.28, 3.3, 18.96], [-4.44, 5.3, 18.67], [-0.35, 5.27, 18.66], [-9.32, 7.09, 18.38], [-2.44, 4.53, 18.3]], "largest_force_eV_per_A": 0.06}, "notes_on_the_results": {"warnings": ["The joined cell has rearranged, moving an atom of Pd in Pd by 1.4 Å, and another search could end elsewhere."]}, "run_times": ["structure search with the learned potential PET-MAD and D3 (168 atoms): 351 s on 16 vCPUs (AMD EPYC).", "r²SCAN+rVV10 relaxation of a slab in our DFT code, 5 runs (72 to 168 atoms): 87 to 1,388 s each on 16 vCPUs (AMD EPYC, Intel Xeon).", "r²SCAN+rVV10 single point of a slab in our DFT code, 5 runs (72 to 168 atoms): 91 to 584 s each on 16 vCPUs (AMD EPYC)."]}